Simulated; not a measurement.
{"material": "amorphous SiO₂/largely crystalline HfO₂ with an oxide layer of Lu", "family": "dipole layers between amorphous silica and largely crystalline hafnia", "design": {"dopant": "Lu", "codopant": null, "share": 50}, "added_cations_1e14_per_cm2": {"Lu": 7.26}, "method": "Learned potentials made this structure. NEP89 quenched the two films, and PET-MAD relaxed them, and then, with every mass set to 25 u, melted the middle of the stack at 5000 K, held it at 3200 K for 4.5 ps, cooled it to 1400 K in 9 ps and then to 100 K, and relaxed it. r²SCAN at 500 eV (PAW, Γ point, dipole correction) then relaxed it for up to 12 steps, towards 0.12 eV/Å. Atoms tagged 0 stayed where the potentials put them, and those tagged 2 moved as one body. The undoped stacks' and crystalline oxides' values were calculated beforehand in the DFT code, with the same PAW files. A threshold shift is the vacuum step of a blank, which is the same stack with a layer of HfO₂, less this stack's.", "check_against_measurements": "This method missed its check: for six elements, differences between mean shifts were 0.32 V off, where 0.25 was allowed and predicting no change gives 0.44. That supports a large change's direction, and not its size. The other quantities are unchecked. No measured shift was compared for Lu.", "limits": "There is no silicon channel, gate metal or fixed charge, and the layer was put at the interface by hand. The potentials have no explicit long-range electrostatics. PET-MAD's energies favour large dipoles more than r²SCAN's do, so it probably exaggerates differences between layers. The slab's free faces can set its gap. The melt's height is fixed by an assumed volume for each oxide, which the added thickness mostly repeats.", "note": "This is one small glass. Its step scatters from glass to glass by 0.6 to 1.2 V, depending on the layer, so only the mean of many is a prediction. A state's shares are as the DFT code divides it among the atoms, and another division would give other shares.", "zero_of_the_shifts": "The blank only adds HfO₂ to HfO₂, which should shift nothing, yet its vacuum step lies 0.26 ± 0.05 V from that of the stack with no layer, for an unknown cause. So the zero of these shifts is unsure by about that much, and those from the blank were mostly more negative than the measured ones. This layer's mean shift is negative from the blank and positive from the stack with no layer, so the calculation doesn't show which way it moves a threshold.", "threshold_shift_of_all_cells_V": {"mean": -0.252, "standard_error": 0.076, "cells": 128, "mean_from_the_stack_with_no_layer": 0.013}, "r2SCAN": {"vacuum_step_hafnia_less_silica_eV": 0.211, "slab_gap_eV": 3.934, "highest_filled_state_shares": {"O": 0.93, "Si": 0.0, "Hf": 0.04, "Lu": 0.03}, "lowest_empty_state_shares": {"O": 0.67, "Si": 0.29, "Hf": 0.0, "Lu": 0.03}, "threshold_shift_V": -0.945, "largest_force_left_eV_per_angstrom": 0.076, "dopants": {"Lu": {"effective_coordination_number": 5.34, "oxygen_bond_angstrom": 2.221, "share_of_its_oxygens_on_Si": 0.68, "share_of_its_oxygens_on_Hf": 0.38}}, "Si_O_Si_bridges": 36, "oxygens_on_one_Si": 23, "O_O_bonds": 0}, "structure_from_the_learned_potentials": {"cell_angstrom": [10.5, 10.5, 29.0], "elements": "O O Si O O O O O O O Si O O O Si Si O O Si Si O O Si Si O O Si O Si Si O Si Si Si Si Si O Si Si O Si O Si O O O O O Si O O O O O O Si O O O O O O O Si O O Si O O O O O O Hf Hf Hf O O O Hf O O O O O Hf O O O Hf Hf Hf O O O Hf O O O O O Hf O O O O O O O Hf O O O O Hf O Hf O O Hf Hf O O O Hf O O O O O Hf O Hf Hf Hf Hf O Hf O O O Hf O Hf Lu O O Lu Lu Lu O Lu O O O Lu O O O O Lu O Lu O", "tags": "10100010110100101111011010000011100011111111101011110000100000100001011122112221211122111112122221211212212122121111121221112222222111121112222111111111111111111111", "positions_angstrom": [[8.023, 7.031, 12.294], [10.096, 2.97, 6.073], [10.13, 9.71, 10.807], [10.276, 7.886, 8.197], [8.275, 9.634, 7.553], [0.673, 5.413, 7.315], [8.573, 5.259, 10.069], [6.567, 9.819, 5.408], [1.189, 6.214, 9.688], [8.212, 0.927, 13.828], [7.968, 6.648, 6.422], [0.329, 2.399, 15.144], [10.433, 0.871, 7.618], [6.603, 4.826, 8.414], [6.491, 7.033, 11.899], [10.237, 1.318, 6.063], [3.214, 9.24, 14.385], [7.987, 4.048, 16.349], [6.719, 0.331, 14.206], [2.09, 5.512, 10.855], [8.426, 7.992, 5.566], [3.664, 1.643, 11.064], [6.218, 4.416, 13.256], [3.906, 7.888, 7.972], [3.345, 6.533, 11.185], [9.047, 0.356, 5.439], [1.273, 0.52, 8.449], [5.052, 3.951, 6.593], [8.095, 9.594, 5.94], [8.754, 8.41, 8.505], [5.92, 0.47, 12.769], [3.967, 8.035, 11.03], [3.175, 2.53, 9.846], [2.573, 0.771, 5.909], [4.541, 2.48, 7.044], [5.128, 10.182, 6.074], [7.732, 2.484, 9.804], [8.256, 5.316, 15.283], [2.199, 9.681, 15.578], [5.691, 5.834, 12.652], [7.322, 5.885, 9.346], [5.374, 8.226, 11.865], [1.897, 2.047, 14.963], [2.699, 4.076, 10.334], [7.274, 0.432, 20.055], [2.347, 10.496, 7.345], [5.954, 1.354, 15.245], [4.578, 6.407, 7.824], [8.901, 3.533, 9.933], [9.514, 3.469, 11.432], [6.424, 6.799, 10.227], [6.359, 3.283, 12.19], [7.896, 7.128, 7.991], [5.435, 1.147, 6.755], [3.135, 2.264, 6.248], [9.962, 4.317, 7.036], [8.848, 8.874, 10.033], [4.354, 2.448, 8.65], [2.32, 7.533, 7.734], [6.473, 6.124, 6.065], [8.878, 5.3, 6.312], [1.109, 0.936, 5.228], [4.139, 8.434, 9.467], [0.96, 6.769, 8.209], [9.624, 3.639, 8.482], [4.681, 8.892, 6.959], [5.628, 5.337, 7.216], [1.846, 1.876, 9.127], [3.78, 10.468, 5.149], [2.953, 9.028, 11.772], [4.555, 7.04, 16.302], [0.775, 10.008, 9.644], [5.817, 5.674, 21.84], [7.072, 2.172, 23.421], [6.172, 2.85, 16.451], [6.048, 2.057, 19.733], [8.54, 5.676, 22.027], [5.818, 2.172, 21.839], [5.78, 0.423, 23.796], [3.836, 5.35, 15.52], [5.778, 7.428, 23.796], [2.437, 9.022, 17.043], [1.808, 7.367, 19.2], [9.986, 2.078, 18.26], [0.525, 3.924, 23.788], [9.657, 7.424, 22.314], [10.038, 9.478, 18.101], [7.543, 6.581, 15.87], [10.244, 5.095, 17.811], [3.517, 3.868, 18.504], [6.084, 9.169, 19.667], [7.074, 9.17, 23.421], [9.809, 3.967, 20.156], [3.293, 2.175, 22.036], [5.821, 9.169, 21.838], [9.655, 3.924, 22.313], [0.526, 0.423, 23.789], [9.791, 5.519, 14.737], [8.542, 9.173, 22.028], [9.967, 7.359, 20.229], [4.615, 7.63, 20.22], [4.404, 7.427, 22.326], [2.2, 6.169, 14.669], [8.222, 7.422, 23.844], [2.967, 3.924, 23.848], [1.88, 0.188, 19.628], [5.779, 3.926, 23.796], [7.13, 4.138, 19.389], [8.22, 3.924, 23.84], [1.817, 9.173, 23.421], [1.883, 4.142, 19.805], [0.525, 7.424, 23.789], [4.471, 5.752, 18.715], [7.458, 2.064, 17.948], [6.049, 5.822, 19.834], [4.923, 2.041, 18.02], [0.923, 2.071, 19.696], [0.568, 5.668, 21.832], [2.524, 5.344, 17.214], [1.818, 5.672, 23.42], [7.074, 5.674, 23.421], [2.659, 3.447, 15.232], [7.261, 9.594, 17.904], [0.761, 9.411, 14.815], [9.656, 0.425, 22.315], [3.29, 9.176, 22.035], [2.966, 0.424, 23.85], [3.291, 5.676, 22.034], [0.565, 2.172, 21.834], [8.222, 0.422, 23.843], [4.406, 0.425, 22.327], [9.926, 0.416, 20.234], [8.679, 0.353, 18.545], [0.589, 9.058, 19.657], [3.546, 7.43, 18.122], [4.407, 3.926, 22.324], [1.087, 5.693, 12.127], [0.586, 5.692, 19.643], [4.812, 4.174, 16.916], [0.567, 9.169, 21.833], [8.538, 2.173, 22.027], [1.819, 2.173, 23.42], [2.965, 7.424, 23.849], [8.821, 3.726, 18.346], [3.751, 0.325, 12.656], [9.498, 0.548, 11.457], [1.973, 1.296, 13.503], [1.754, 7.88, 13.335], [10.301, 0.463, 13.571], [6.436, 8.235, 16.45], [2.3, 2.276, 18.222], [0.878, 4.671, 15.88], [2.465, 0.799, 15.955], [0.205, 8.965, 12.132], [4.708, 0.461, 20.104], [3.408, 0.402, 18.169], [7.056, 7.379, 19.335], [4.672, 3.679, 20.197], [6.721, 9.364, 14.795], [5.367, 4.171, 14.598], [7.519, 1.636, 11.718], [7.751, 4.691, 13.822], [9.459, 5.4, 12.448], [4.772, 9.068, 18.087]]}, "structure_after_r2SCAN": {"cell_angstrom": [10.5, 10.5, 29.0], "elements": "O O Si O O O O O O O Si O O O Si Si O O Si Si O O Si Si O O Si O Si Si O Si Si Si Si Si O Si Si O Si O Si O O O O O Si O O O O O O Si O O O O O O O Si O O Si O O O O O O Hf Hf Hf O O O Hf O O O O O Hf O O O Hf Hf Hf O O O Hf O O O O O Hf O O O O O O O Hf O O O O Hf O Hf O O Hf Hf O O O Hf O O O O O Hf O Hf Hf Hf Hf O Hf O O O Hf O Hf Lu O O Lu Lu Lu O Lu O O O Lu O O O O Lu O Lu O", "tags": "10100010110100101111011010000011100011111111101011110000100000100001011122112221211122111112122221211212212122121111121221112222222111121112222111111111111111111111", "positions_angstrom": [[8.043, 7.072, 12.242], [10.096, 2.97, 6.073], [10.132, 9.695, 10.803], [10.276, 7.886, 8.197], [8.275, 9.634, 7.553], [0.673, 5.413, 7.315], [8.57, 5.254, 10.067], [6.567, 9.819, 5.408], [1.192, 6.179, 9.675], [8.234, 0.993, 13.823], [7.968, 6.648, 6.422], [0.411, 2.369, 14.959], [10.433, 0.871, 7.618], [6.603, 4.826, 8.414], [6.505, 7.057, 11.891], [10.237, 1.318, 6.063], [3.232, 9.242, 14.326], [8.099, 4.103, 16.213], [6.762, 0.351, 14.235], [2.145, 5.487, 10.816], [8.426, 7.992, 5.566], [3.701, 1.558, 11.008], [6.278, 4.418, 13.199], [3.906, 7.888, 7.972], [3.469, 6.445, 10.994], [9.047, 0.356, 5.439], [1.273, 0.52, 8.449], [5.052, 3.951, 6.593], [8.095, 9.594, 5.94], [8.754, 8.41, 8.505], [5.962, 0.443, 12.786], [3.983, 7.983, 10.977], [3.183, 2.495, 9.844], [2.573, 0.771, 5.909], [4.541, 2.48, 7.044], [5.128, 10.182, 6.074], [7.777, 2.48, 9.819], [8.347, 5.342, 15.137], [2.237, 9.738, 15.511], [5.72, 5.854, 12.66], [7.315, 5.878, 9.353], [5.365, 8.234, 11.843], [2.003, 2.08, 14.823], [2.703, 4.023, 10.34], [7.379, 0.576, 19.961], [2.347, 10.496, 7.345], [5.994, 1.394, 15.236], [4.578, 6.407, 7.824], [8.94, 3.531, 9.943], [9.628, 3.508, 11.398], [6.414, 6.796, 10.219], [6.362, 3.292, 12.118], [7.896, 7.128, 7.991], [5.435, 1.147, 6.755], [3.135, 2.264, 6.248], [9.962, 4.317, 7.036], [8.831, 8.897, 10.022], [4.354, 2.448, 8.65], [2.32, 7.533, 7.734], [6.473, 6.124, 6.065], [8.878, 5.3, 6.312], [1.109, 0.936, 5.228], [4.17, 8.477, 9.441], [0.96, 6.769, 8.209], [9.624, 3.639, 8.482], [4.681, 8.892, 6.959], [5.628, 5.337, 7.216], [1.846, 1.871, 9.119], [3.78, 10.468, 5.149], [2.924, 8.915, 11.728], [4.646, 7.118, 16.304], [0.77, 10.002, 9.63], [5.93, 5.803, 21.7], [7.185, 2.301, 23.281], [6.24, 2.956, 16.364], [6.146, 2.187, 19.603], [8.653, 5.805, 21.887], [5.931, 2.302, 21.699], [5.893, 0.552, 23.656], [3.972, 5.447, 15.477], [5.891, 7.558, 23.656], [2.467, 9.105, 16.98], [1.872, 7.48, 19.082], [10.066, 2.219, 18.123], [0.638, 4.053, 23.648], [9.769, 7.553, 22.174], [10.119, 9.622, 17.952], [7.61, 6.613, 15.659], [10.341, 5.213, 17.672], [3.578, 3.949, 18.38], [6.157, 9.34, 19.525], [7.187, 9.3, 23.281], [9.884, 4.101, 20.022], [3.405, 2.304, 21.896], [5.934, 9.298, 21.698], [9.768, 4.053, 22.173], [0.639, 0.553, 23.649], [9.881, 5.565, 14.594], [8.655, 9.302, 21.888], [10.031, 7.481, 20.079], [4.734, 7.809, 20.09], [4.517, 7.556, 22.186], [2.297, 6.221, 14.616], [8.335, 7.551, 23.704], [3.08, 4.053, 23.708], [1.969, 0.299, 19.5], [5.892, 4.056, 23.656], [7.205, 4.279, 19.25], [8.332, 4.053, 23.7], [1.93, 9.302, 23.281], [1.952, 4.228, 19.686], [0.638, 7.553, 23.649], [4.275, 5.859, 18.806], [7.533, 2.196, 17.851], [6.021, 5.893, 19.651], [4.976, 2.18, 17.888], [1.001, 2.191, 19.558], [0.681, 5.797, 21.692], [2.615, 5.34, 17.054], [1.931, 5.801, 23.28], [7.187, 5.803, 23.281], [2.754, 3.473, 15.116], [7.347, 9.758, 17.83], [0.788, 9.493, 14.771], [9.768, 0.554, 22.175], [3.403, 9.306, 21.896], [3.079, 0.554, 23.711], [3.404, 5.805, 21.894], [0.678, 2.301, 21.694], [8.334, 0.552, 23.703], [4.519, 0.554, 22.187], [10.023, 0.544, 20.096], [8.773, 0.505, 18.435], [0.666, 9.179, 19.507], [3.643, 7.606, 18.075], [4.52, 4.056, 22.184], [1.198, 5.735, 12.114], [0.678, 5.81, 19.519], [5.022, 4.412, 16.928], [0.68, 9.298, 21.694], [8.651, 2.302, 21.887], [1.932, 2.303, 23.28], [3.077, 7.553, 23.709], [8.91, 3.867, 18.225], [3.806, 0.224, 12.606], [9.539, 0.549, 11.461], [2.087, 1.3, 13.387], [1.725, 7.897, 13.321], [10.337, 0.58, 13.577], [6.586, 8.214, 16.519], [2.34, 2.382, 18.067], [0.998, 4.751, 15.754], [2.549, 0.852, 15.845], [0.19, 8.874, 12.068], [4.817, 0.575, 19.956], [3.481, 0.526, 18.035], [6.895, 7.404, 18.79], [4.787, 3.791, 20.061], [6.812, 9.392, 14.828], [5.474, 4.161, 14.571], [7.516, 1.6, 11.715], [7.837, 4.687, 13.685], [9.534, 5.466, 12.345], [4.84, 9.255, 17.958]]}, "run_times": ["melt and quench of 2 cells with the learned potential PET-MAD, 64 runs (164 atoms): 2,737 to 4,659 s each on 4 vCPUs (AMD EPYC, Intel Xeon).", "r²SCAN relaxation, 128 runs (164 atoms): 130 to 1,307 s each on 16 vCPUs (AMD EPYC, Intel Xeon).", "HSE06 single point, 4 runs (164 atoms): 473 to 563 s each on 16 vCPUs (AMD EPYC)."]}